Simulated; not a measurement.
{"formula": "SrMgBiF", "space_group": "P4/nmm", "property": "orbital make-up of the electronic states", "method": {"name": "r²SCAN+rVV10, with Löwdin's projections of the states", "program": "our DFT code", "known_error": "In our tests on 61 crystals, our DFT code and VASP agreed within 0.05 eV on a centre and 1 point on a share nine times in ten, but another choice of orbitals often changes a share by 10 to 60% of itself, and typically moves a centre by 0.1 eV, or by 0.3 for an early metal's d and 0.7 for a metal's p."}, "notes": ["Our DFT code projects the states on free atoms' orbitals, made orthogonal by Löwdin's method, and our own script averages over energy, so counts and shares are approximate.", "A shell's centre is the mean energy of the middle 80% of its filled states, over all its element's atoms, and its marks are the means around their 10% and 90% points. Its count includes its share of the bonds, so a formally empty shell has one too.", "What a shell has below the lowest energy that is counted, as in the 2s bands of N, O and F, is left out, so its count can be short.", "Energies are from the valence-band top, and states are counted down to −12 eV, or −17 for Bi 6s. A shell may have gaps between its marks, so its centre is a mean and needn't be a level. Weight in a distant band can pull a mark far out, and the centre too.", "The shares of the highest filled and the lowest empty state are means over any states that are degenerate with them. Those within 0.3 eV can differ, since a flatter band nearby can outweigh that state.", "The empty d shell of Sr is projected on for the shares, and not for the counts.", "The d shell of Sr is wide enough to take in part of the neighbours' states, so its weight in the filled states can be too high.", "These states are calculated without spin–orbit coupling, which would split Bi 6p.", "The remaining notes are on the crystal's structure and ground state.", "Without spin–orbit coupling, the gap in r²SCAN+rVV10 of a compound of Pb, Bi or Po can be far wider than the real one, as it is in PbTe and Bi₂Te₃.", "With spin–orbit coupling a gap in r²SCAN+rVV10 is usually too narrow, so it needn't be nearer the real one than the gap without."], "caution": "Some of these results are doubtful; see the notes after them.", "values": {"filled_shells": {"Bi 6s": {"electrons_per_atom": 1.8, "centre_eV": -10.42, "lower_mark_eV": -10.8, "upper_mark_eV": -8.4}, "Bi 6p": {"electrons_per_atom": 4.9, "centre_eV": -1.78, "lower_mark_eV": -3.6, "upper_mark_eV": -0.5}, "F 2p": {"electrons_per_atom": 5.8, "centre_eV": -6.25, "lower_mark_eV": -6.6, "upper_mark_eV": -5.9}}, "shares_within_0.3_eV_of_the_valence_band_top_percent": {"Bi 6p": 86, "Sr 4d": 9, "F 2p": 1, "the rest": 4}, "shares_within_0.3_eV_of_the_conduction_band_bottom_percent": {"Sr 4d": 32, "Bi 6p": 3, "Bi 6s": 3, "F 2p": 2, "the rest": 61}, "shares_of_the_highest_filled_state_percent": {"Bi 6p": 89, "Sr 4d": 9, "the rest": 2}, "shares_of_the_lowest_empty_state_percent": {"Sr 4d": 20, "Bi 6s": 2, "Bi 6p": 1, "the rest": 77}}, "structure": {"origin_choice": 2, "cell": {"a": 4.508, "c": 9.441}, "sites": [["Sr", "2c", 0.25, 0.25, 0.3763], ["Mg", "2a", 0.75, 0.25, 0], ["Bi", "2c", 0.25, 0.25, 0.8041], ["F", "2b", 0.75, 0.25, 0.5]], "relaxed_in": "r²SCAN+rVV10", "starting_structure": "a calculated one from the Alexandria database"}, "ground_state": {"method": "r²SCAN+rVV10", "program": "our DFT code", "energy_above_hull_meV_per_atom": 14, "magnetic_order": "none"}, "notes_on_the_results": {"notes": ["The rest of the states lies in shells that aren't named, such as most elements' outer s, or in no orbital, as between the atoms. At the conduction-band bottom it is so large that the named shells are a poor description. Most metals' empty p shells aren't projected on, so their neighbours' counts and shares take in part of that weight."]}, "run_times": {"this_property": ["Our DFT code, r²SCAN+rVV10 single point with density of states, 2 runs (8 atoms, 108 k-points, 864-point k-mesh for the density of states): 10 to 11 s each on 16 vCPUs (AMD EPYC).", "Of these, the runs added for the analysis of the shells (methods run: r²SCAN+rVV10) used 2.7 vCPU-minutes.", "Of these, the runs added for the analysis of the band edges (methods run: r²SCAN+rVV10) used 2.9 vCPU-minutes.", "A calculation may also rest on runs that weren't added for it."]}}